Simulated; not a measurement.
{"formula": "Sr8PdGa2", "space_group": "C2/m", "property": "relaxed structure and formation energy", "method": {"name": "r²SCAN", "program": "dft", "known_error": "On alloys and other crystals with few anions or none in our tests, it missed measured formation enthalpies by 0.05 eV per atom and volumes by 1.5% on average. Its competing phases and elements may have used any of our builds. Put on one zero, their energies agreed within 0.13 meV per atom in nine of ten, but about one magnetic run in fifty ended in another state."}, "notes": ["A learned potential took the relaxation's first steps, and DFT finished it. No distortion of lower symmetry was looked for, except any that an order of spins or orbitals brings, so the crystal may be unstable against one.", "The hull is built from a list of measured and predicted phases of these elements, in the same method. Most of those were relaxed by a learned potential and then loosely by DFT, which in a few left the potential's cell as it was.", "In our tests the cohesive energies of 22 transition metals missed by 0.4 eV per atom on average, and a compound carries its elements' errors in proportion.", "The states at the Fermi level are averaged over about 0.1 eV.", "A label such as Sr1 counts that element's sites, in the structure's order.", "The formation energy is relative to fcc Sr (ferromagnetic in r²SCAN, unlike the real metal; the moments lower that metal by about 8 meV per Sr atom), fcc Pd (ferromagnetic in r²SCAN, unlike the real metal; the moments lower that metal by about 10 meV per Pd atom) and α-Ga.", "Our list of phases has no other structure of this formula, so none was compared."], "caution": "Some of these results are doubtful; see the notes after them.", "structure": {"cell": {"a": 20.135, "b": 5.559, "c": 7.667, "beta": 106.26}, "sites": [["Sr", "4i", 0.0937, 0, 0.4271], ["Sr", "4i", 0.163, 0, 0.9615], ["Sr", "4i", 0.289, 0, 0.6832], ["Sr", "4i", 0.465, 0, 0.1961], ["Pd", "2a", 0, 0, 0], ["Ga", "4i", 0.3143, 0, 0.2851]], "relaxed_in": "r²SCAN", "before_relaxation": {"source": "a calculated one from the Alexandria database", "space_group": "C2/m", "cell": {"a": 20.127, "b": 5.607, "c": 7.663, "beta": 106.01}, "sites": [["Sr", "4i", 0.0934, 0, 0.4304], ["Sr", "4i", 0.1615, 0, 0.9628], ["Sr", "4i", 0.2895, 0, 0.6839], ["Sr", "4i", 0.4665, 0, 0.2007], ["Pd", "2a", 0, 0, 0], ["Ga", "4i", 0.3146, 0, 0.2828]]}}, "values": {"formation_energy_eV_per_atom": -0.253, "energy_above_hull_meV_per_atom": 71, "cohesive_energy_eV_per_atom": 2.45, "band_gap_eV": 0.0, "states_at_fermi_level_per_eV_per_atom": 0.73, "unenhanced_sommerfeld_coefficient_mJ_per_K2_per_mol_of_atoms": 1.72, "density_g_per_cm3": 3.82, "volume_Å3_per_atom": 37.45, "magnetic_order": "ferromagnetic", "kind_of_order_is_decided_in_this_method": false, "net_moment_μB_per_formula_unit": 0.5, "dimensions_of_bonding": 3, "is_polar": false, "nearest_neighbours_Å": {"Sr–Ga": 3.23, "Sr–Pd": 3.29}, "neighbours": {"Sr1": "1 Pd at 3.29 Å, 2 Ga at 3.71 Å and 8 Sr at 3.87 to 4.22 Å", "Sr2": "3 Ga (1 at 3.35 and 2 at 3.46 Å), 1 Pd at 3.38 Å and 7 Sr at 3.74 to 4.18 Å", "Sr3": "3 Ga (1 at 3.23 and 2 at 3.52 Å) and 8 Sr at 3.74 to 3.95 Å", "Sr4": "1 Ga at 3.29 Å, 2 Pd at 3.33 Å and 5 Sr (1 at 3.66, 2 at 3.75 and 2 at 3.87 Å)", "Pd": "8 Sr (2 at 3.29, 4 at 3.33 and 2 at 3.38 Å) [cube]", "Ga": "9 Sr at 3.23 to 3.71 Å"}, "lowest_mixture_of_other_formulas": [{"formula": "Sr6Pd", "space_group": "Pnma", "share_of_atoms": 0.545, "formation_energy_eV_per_atom": -0.217, "structure_is_from": "Alexandria"}, {"formula": "Sr8Ga7", "space_group": "P2_13", "share_of_atoms": 0.39, "formation_energy_eV_per_atom": -0.481, "structure_is_from": "the Materials Project"}, {"formula": "Sr4Pd", "space_group": "I4/mmm", "share_of_atoms": 0.065, "formation_energy_eV_per_atom": -0.294, "structure_is_from": "OQMD"}], "energy_above_that_mixture_meV_per_atom": 71}, "notes_on_the_results": {"notes": ["The magnetic order is undecided, since no order with opposed spins was tried. DFT often gives a metal weak moments that the real one lacks, so this one's may not be real."]}, "run_times": {"relaxation_and_ground_state": ["The learned potential PET-MAD, first guess at the structure, which DFT may not use (11 atoms): 12 s on 4 vCPUs (AMD EPYC).", "r²SCAN single point, 2 runs (11 atoms): 19 s (100 k-points, light settings) and 60 s (24 k-points, spin-polarised) on 4 vCPUs (Intel Xeon).", "r²SCAN single point, 2 runs (11 atoms, 100 k-points, spin-polarised, light settings): 11 to 42 s each on 16 vCPUs.", "r²SCAN relaxation, 2 runs (11 atoms, spin-polarised): 87 s (243 k-points, 2 steps) and 2.5 min (120 k-points, 7 steps) on 16 vCPUs (Intel Xeon).", "r²SCAN single point with band energies (11 atoms, 243 k-points, bands at 164 k-points, spin-polarised): 99 s on 16 vCPUs (Intel Xeon).", "Together these used 1.8 vCPU-hours."]}}